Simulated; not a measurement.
{"formula": "CaAg2(SeO3)2", "space_group": "C2/m", "property": "elastic stiffness", "method": {"name": "r²SCAN, from the stresses under strains of about 1% with the atoms relaxed, at 0 K", "program": "dft", "known_error": "In our tests of r²SCAN on semiconductors and insulators without moments, the bulk modulus was typically 6% from the measured one (167 crystals), and the shear modulus 4%, mostly too high (57)."}, "notes": ["The constants are the independent ones, in Voigt's notation, with x along a and y in the plane of a and b.", "The remaining notes are on the crystal's structure and ground state.", "r²SCAN puts Cu's and Ag's filled d levels too high, so such a compound's gap is typically 0.8 to 1.5 eV too narrow, and can close."], "values": {"bulk_modulus_GPa": null, "shear_modulus_GPa": null, "young_modulus_GPa": null, "poisson_ratio": null, "elastically_stable": false, "elastic_constants_GPa": {"C11": 108, "C12": 22.8, "C13": 64.9, "C22": 119, "C23": 52.4, "C33": 89.3, "C44": -1.3, "C55": 32.8, "C66": 9.6, "C15": 32.6, "C25": -1.9, "C35": -1.1, "C46": -3.7}, "density_g_per_cm3": 5.35}, "structure": {"cell": {"a": 8.787, "b": 5.734, "c": 7.022, "beta": 116.57}, "sites": [["Ag", "4i", 0.1767, 0, 0.6019], ["Ca", "2a", 0, 0, 0], ["Se", "4i", 0.4219, 0, 0.2535], ["O", "4i", 0.2744, 0, 0.9989], ["O", "8j", 0.0565, 0.2702, 0.2784]], "relaxed_in": "r²SCAN", "starting_structure": "a calculated one from the Alexandria database"}, "ground_state": {"method": "r²SCAN", "program": "dft", "energy_above_hull_meV_per_atom": 78, "magnetic_order": "none"}, "notes_on_the_results": {"notes": ["The crystal is mechanically unstable, and has no moduli: a strain in the proportions ε₄ = 1, ε₆ = 0.3 lowers its energy."]}, "run_times": {"this_property": ["r²SCAN relaxation in a fixed cell for the elastic constants, 9 runs (11 atoms, 128 k-points): from 7 s (2 steps) to 21 s (7 steps) on 16 vCPUs (AMD EPYC), summing to 2.3 min."]}}